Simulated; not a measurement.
{"formula": "MnP4O11", "space_group": "P-1", "property": "band gap", "method": {"name": "HSE06, without phonons or spin–orbit coupling", "program": "dft"}, "notes": ["The least direct gap is taken within one spin.", "Excitations within a partly filled d shell can absorb light far below this gap.", "Coordinates of k are in the reciprocal axes of the conventional cell.", "The remaining notes are on the crystal's structure and ground state.", "r²SCAN+U can choose the wrong magnetic order, or give one to a crystal that really has none."], "caution": "The crystal's structure or ground state is in some doubt; see the notes after the results.", "values": {"band_gap_eV": 5.24, "gap_type": "between opposite spins", "valence_top_at": "zone-boundary point k = (0.5, −0.5, 0)", "conduction_bottom_at": "Γ", "least_direct_gap_eV": 5.25, "least_direct_gap_at": "Γ", "sizes_of_the_largest_moments_within_atomic_spheres_μB": {"Mn": 4.28}}, "structure": {"cell": {"a": 9.302, "b": 9.344, "c": 10.799, "alpha": 108.8, "beta": 108.62, "gamma": 90.41}, "sites": [["Mn", "2i", 0.2245, 0.2664, 0.4933], ["Mn", "2i", 0.2556, 0.7671, 0.0214], ["P", "2i", 0.0868, 0.4454, 0.7501], ["P", "2i", 0.1022, 0.2339, 0.9119], ["P", "2i", 0.1055, 0.9114, 0.768], ["P", "2i", 0.2344, 0.5807, 0.3919], ["P", "2i", 0.261, 0.9161, 0.5608], ["P", "2i", 0.4139, 0.0955, 0.2802], ["P", "2i", 0.4327, 0.245, 0.0777], ["P", "2i", 0.4447, 0.5764, 0.2355], ["O", "2i", 0.0277, 0.7542, 0.0394], ["O", "2i", 0.0469, 0.1776, 0.2969], ["O", "2i", 0.0785, 0.335, 0.6138], ["O", "2i", 0.0899, 0.5365, 0.2559], ["O", "2i", 0.0929, 0.0905, 0.7833], ["O", "2i", 0.1422, 0.3677, 0.8688], ["O", "2i", 0.1773, 0.5967, 0.8141], ["O", "2i", 0.1909, 0.8642, 0.654], ["O", "2i", 0.1893, 0.03, 0.5037], ["O", "2i", 0.2134, 0.9143, 0.9032], ["O", "2i", 0.2297, 0.5131, 0.4954], ["O", "2i", 0.2525, 0.2397, 0.0367], ["O", "2i", 0.2584, 0.7614, 0.4427], ["O", "2i", 0.2967, 0.9625, 0.2013], ["O", "2i", 0.3225, 0.6074, 0.124], ["O", "2i", 0.3688, 0.5345, 0.3375], ["O", "2i", 0.388, 0.2316, 0.384], ["O", "2i", 0.4147, 0.3171, 0.6804], ["O", "2i", 0.4336, 0.9698, 0.6467], ["O", "2i", 0.4756, 0.1483, 0.1745], ["O", "2i", 0.4915, 0.1966, 0.9621], ["O", "2i", 0.4975, 0.4121, 0.1751]], "relaxed_in": "r²SCAN+U (U = 1.7 eV on Mn)", "starting_structure": "a measured one from the Crystallography Open Database"}, "ground_state": {"method": "r²SCAN+U", "program": "dft", "energy_above_hull_meV_per_atom": 5, "band_gap_eV": 4.15, "magnetic_order": "ferrimagnetic", "kind_of_order_is_decided_in_this_method": false}, "notes_on_the_results": {"notes": ["The valence top is in the spin of the negative moments, and the conduction bottom in the other.", "The remaining notes are on the crystal's structure and ground state.", "The crystal lies 5 meV per atom above another structure of this formula, a measured one (COD 8104075) in space group P2_1/c.", "The magnetic order is undecided, since the lowest states are too close to rank with confidence. Its opposed Mn moments are equal, as in an antiferromagnet, and it counts as ferrimagnetic only because no symmetry relates their sites."], "on_the_method": {"known_error": "We have no test on such salts of divalent manganese, and in our tests on ten ionic halides without moments, to which it gave 4 to 6 eV, HSE06 was 1.1 to 2.6 eV narrower than the measured band gap."}}, "run_times": {"this_property": ["HSE06 single point with band energies (64 atoms, 8 k-points, bands at 5 k-points, spin-polarised): 91 s on 32 vCPUs (AMD EPYC)."]}}